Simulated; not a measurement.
{"formula": "Ba3SrF8", "space_group": "I4/mmm", "property": "electronic permittivity and Born charges", "method": {"name": "HSE06 perturbation theory, with the ions held, on the structure from r²SCAN", "program": "dft", "known_error": "In our tests of HSE06 on 19 crystals without moments, the electronic permittivity was typically 2% from the measured one, and at worst 35% too low."}, "notes": ["The indices and the reflectance, at normal incidence, hold well below the gap and above the vibrations, and the polarisability is by Clausius and Mossotti's relation.", "Tensors have x along a and y in the plane of a and b, and a Born tensor is that of the atom at its site's listed position, with a row for each direction of the field. An element's sites are numbered in the structure's order.", "The structure's stability wasn't tested in HSE06.", "The remaining notes are on the crystal's structure and ground state.", "The gap of a halide in r²SCAN is typically 25 to 35% too narrow, by our tests."], "values": {"electronic_permittivity": 2.18, "refractive_index": 1.48, "principal_refractive_indices": [1.478, 1.478, 1.478], "birefringence": 0.0, "reflectance_below_the_gap": 0.037, "electronic_polarisability_Å3_per_formula_unit": 15.3, "electronic_permittivity_tensor": [[2.19, 0, 0], [0, 2.19, 0], [0, 0, 2.18]], "born_charges_e": [{"site": "Ba1", "mean": 2.57, "tensor": [[2.59, 0, 0], [0, 2.59, 0], [0, 0, 2.52]]}, {"site": "Ba2", "mean": 2.56, "tensor": [[2.55, 0, 0], [0, 2.55, 0], [0, 0, 2.58]]}, {"site": "Sr", "mean": 2.43}, {"site": "F", "mean": -1.27, "tensor": [[-1.27, 0.03, -0.03], [0.03, -1.27, -0.03], [-0.03, -0.03, -1.26]]}]}, "structure": {"cell": {"a": 6.097, "c": 12.177}, "sites": [["Ba", "2a", 0, 0, 0], ["Ba", "4d", 0, 0.5, 0.25], ["Sr", "2b", 0, 0, 0.5], ["F", "16m", 0.2416, 0.2416, 0.3788]], "relaxed_in": "r²SCAN", "starting_structure": "a calculated one, made by putting other elements into a structure from the Materials Project or the Crystallography Open Database and relaxing it with the learned potential PET-OMat"}, "ground_state": {"method": "r²SCAN", "program": "dft", "energy_above_hull_meV_per_atom": 10, "magnetic_order": "none"}, "run_times": {"this_property": ["HSE06 single point (12 atoms, 16 k-points): 7 s on 16 vCPUs (Intel Xeon).", "HSE06 DFPT permittivity and Born charges with their ground state (12 atoms, 16 k-points, further k-points of its own for the field's response): 35 s on 16 vCPUs (Intel Xeon).", "Together these used 11 vCPU-minutes."]}}